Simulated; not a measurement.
{"formula": "BaSnV2O8", "space_group": "P-3", "property": "lattice thermal conductivity", "of": {"temperature_K": 600}, "method": {"name": "the phonons' Boltzmann equation with three-phonon, four-phonon and isotope scattering, and wave-like tunnelling between branches, on forces from r²SCAN", "program": "The DFT code, phono3py 4.13 and FourPhonon 1.3, with our own scripts for the force constants", "known_error": "In our tests near 300 K, some in PBEsol, crystals that were too anharmonic for this method or had imaginary modes came out at 0.3 to 4 times the measured value."}, "notes": ["The crystal is taken as perfectly ordered, and any mixing of its elements on one kind of site, as in a solid solution, would usually lower the conductivity, and greatly if their masses differ widely.", "An element's sites are numbered in the order in which the structure lists them.", "Wavevectors q are in the reciprocal axes of the conventional cell.", "The values leave out spin–orbit coupling.", "The remaining notes are on the crystal's structure and ground state.", "In our tests on thirteen oxides of pentavalent V, the gap in r²SCAN was from 13% narrower than the measured one to 30% wider, and more often wider."], "caution": "Some of these results are doubtful; see the notes after them.", "values": {"conductivity_W_per_m_K": null}, "structure": {"cell": {"a": 5.385, "c": 7.417}, "sites": [["Ba", "1a", 0, 0, 0], ["Sn", "1b", 0, 0, 0.5], ["V", "2d", "1/3", "2/3", 0.261], ["O", "2d", "1/3", "2/3", 0.0391], ["O", "6g", 0.0779, 0.3257, 0.3277]], "relaxed_in": "r²SCAN", "starting_structure": "a calculated one from the Alexandria database"}, "ground_state": {"method": "r²SCAN", "program": "dft", "energy_above_hull_meV_per_atom": 9, "magnetic_order": "none"}, "notes_on_the_results": {"notes": ["The conductivity isn't settled, since at 600 K the calculated widths of its phonons are on average 14.9% of their frequencies, and we trust this perturbation theory only up to 8%. Without four-phonon scattering, whose calculated rates are unsure once they are so high, the mean width would be 8.1%. The fitted force constants give no imaginary phonon.", "The solution itself came to 0.99 W/(m K), as a mean over directions. That and the figures below may be far off, and count as no values. In our tests, crystals that were too anharmonic mostly came out at 0.4 to 0.9 times their measured conductivities, but CuI at 4 times. The force constants were fitted to the forces in 118 randomly displaced supercells, with Born charges found by perturbation theory with r²SCAN.", "By direction, the solution came to 1.08 W/(m K) in the plane of a and b, and 0.82 along c.", "The heat capacity is 2.42 MJ/(m³ K). In displacements as large as classical thermal motion's, the cubic forces are 21% of the harmonic ones. The strongest bonds set that figure, which says little of a loosely held atom. Over all the modes, most of which carry little heat, the phonons' widths are on average 14.9% of their frequencies, and would be 8.1% without four-phonon scattering. Four-phonon collisions make 38% of the scattering of those that carry the heat.", "Half of the heat is carried by phonons below 99 cm⁻¹, and nine tenths below 773, in a spectrum that reaches 978 and whose widest gap runs from 482 to 758. Half is carried by free paths of over 0.55 nm, in modes that hold 6.2% of the heat capacity. Half is carried by phonons that are faster than 2.0 km/s, and half by those that live longer than 0.28 ps. These medians follow whichever modes still carry the heat, so more scattering can raise them.", "By frequency, in steps of 100 cm⁻¹ from zero, the shares of the heat are 50, 18, 8, 10, 3, 0, 0, 2 and 8%, with 1% above 900. By branch, counted from the lowest at each wavevector, the first 6 carry 12, 15, 12, 7, 5 and 2%, and the other 30 together 47%.", "These are the 8 modes with the largest shares of the heat on this mesh of 847 wavevectors, each with its number of equivalent wavevectors, its frequency, speed and lifetime, and their joint share: branch 2 at q = (1/11, 0, 0), ×6, 18 cm⁻¹, 2.9 km/s, 8.3 ps, 5.2%; branch 1 at q = (1/11, 0, 0), ×6, 17 cm⁻¹, 2.8 km/s, 6.0 ps, 3.4%; branch 3 at q = (1/11, 0, 0), ×6, 24 cm⁻¹, 4.0 km/s, 2.0 ps, 2.3%; branch 3 at q = (0, 0, 1/7), ×2, 30 cm⁻¹, 4.5 km/s, 3.6 ps, 2.0%; branch 1 at q = (0, 1/11, 1/7), ×6, 20 cm⁻¹, 2.2 km/s, 5.5 ps, 1.8%; branch 1 at q = (1/11, 0, 1/7), ×6, 21 cm⁻¹, 2.4 km/s, 4.5 ps, 1.7%; branch 2 at q = (1/11, 0, 1/7), ×6, 21 cm⁻¹, 2.4 km/s, 4.4 ps, 1.6%; branch 3 at q = (0, 1/11, 1/7), ×6, 38 cm⁻¹, 4.0 km/s, 1.0 ps, 1.1%. The modes nearest Γ also stand for the longer waves that the mesh misses, so their shares, and those of the lowest frequencies, depend on the mesh. The four-phonon rates are sampled at random, so the lifetime and share of a mode that is scattered mostly that way can be far off.", "It would be 32% higher without four-phonon scattering, the same with one isotope of each element, and the same by relaxation times. Tunnelling between modes gives 62% of it, or 0.61 W/(m K), which is left out of the shares of the heat above. Our own correction for the longest sound waves, which phono3py's mesh samples poorly, gives 3% of the conductivity. In grains of 100 nm, whose walls scatter every phonon, it is 0.97 W/(m K), or 98% as much. That includes 0.61 W/(m K) of tunnelling, which was calculated again with the walls' scattering added to the modes' widths. Of the heat in those grains, tunnelling aside, half is carried below 108 cm⁻¹ and nine tenths below 779, and the lowest three branches carry 36%. With tunnelling, the conductivity within such a grain is 1.06 W/(m K) along a, 1.06 along b and 0.80 along c. Tunnelling isn't calculated again for the mean values without four-phonon scattering and with one isotope of each element, but is held at 0.61 W/(m K).", "By the fitted force constants, the lowest optical mode at Γ is 57 cm⁻¹, moving the atoms mostly perpendicular to c, with 68% of its kinetic energy on Ba, 14% on O (10% on O1) and 13% on Sn; and the lowest mode of the waves that double the cell, at L, is 26 cm⁻¹, moving the atoms mostly perpendicular to c, with 72% of its kinetic energy on Ba and 22% on O (20% on O2). Under 40 cm⁻¹ the fit can be off by tens of cm⁻¹, and can hide a weak instability. A mode can be low because its atoms are heavy, so these shares needn't show which atom is held most loosely.", "At 600 K its phonons are strongly damped. Heat then also shifts their frequencies, which is left out, and can change the value by a third or more.", "A separate calculation of its harmonic spectrum, by frozen waves, found no imaginary mode at its own wavevectors.", "The remaining notes are on the crystal's structure and ground state.", "The crystal lies 9 meV per atom above another structure of this formula, one from our own calculations in space group C2/m."]}, "run_times": {"this_property": ["Drawing of randomly displaced supercells: 1 s on 4 vCPUs (AMD EPYC).", "r²SCAN single point, 72 runs: from 10 s (36 atoms, 6 k-points) to 28 s (60 atoms, 4 k-points) on 4 vCPUs, summing to 20 min.", "r²SCAN single point, 50 runs: from 6 s to 30 s (both of those: 48 atoms, 2×2×2 k-mesh) on 16 vCPUs, summing to 8.0 min.", "r²SCAN DFPT permittivity and Born charges with their ground state (12 atoms, 48 k-points, further k-points of its own for the field's response): 7 s on 16 vCPUs (AMD EPYC).", "phono3py and FourPhonon, phonon Boltzmann transport with three-phonon scattering and randomly sampled four-phonon processes, after a fit of force constants to given forces (12 atoms, 847 three-phonon q-points): 4.8 min on 16 vCPUs (AMD EPYC).", "Together these used 4.8 vCPU-hours."]}}